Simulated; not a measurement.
{"formula": "Np2Co2In", "space_group": "P4/mbm", "property": "Mössbauer parameters", "of": {"nucleus": "237Np"}, "method": {"name": "r²SCAN", "program": "dft", "known_error": "In our tests its isomer shifts missed 6 measured ones by 6 mm/s on average, of a range of 92."}, "notes": ["The parameters are for atoms at rest. They are calculated with harder PAW data than usual. Velocities are for the γ ray of 59.54 keV. The coupling is eQVzz, for the ground level's tabulated quadrupole moment Q of +3886 mb (Stone, IAEA, INDC(NDS)-0833, 2021).", "The isomer shift is against NpAl₂, from the density at the nucleus by a straight line that is fitted to the measured shifts of 6 sites. So few sites, of which only one is in a metal, make the known error itself unsure. The one of Np(VI) was missed by 16 mm/s when it was left out of the fit. We haven't compared this nucleus's calculated couplings with measured ones.", "Spin–orbit coupling is left out, which can move the gradients at and beside Np and In. In our tests it moved some heavy elements' by next to nothing, and Bi's in Bi₂Se₃ by over half.", "The gradients are those of the magnetic state, whose order, uneven filling of the orbitals or slight distortion can give a site a gradient or an asymmetry that the structure's symmetry forbids.", "The remaining notes are on the crystal's structure and ground state.", "r²SCAN puts the magnetic metals Cr, Fe and Co too low in energy beside many of their compounds, so one that has been made can seem unstable, most of all where that element is among its competing phases.", "A partly filled 5f shell has several states in r²SCAN, and a calculation can end in one that is up to 0.1 eV per atom above the lowest, with another gap and another ranking of the magnetic orders. In our tests, r²SCAN's volumes for metals with moments on uranium, plutonium or americium ran from 6% too small to 15% too large.", "The ground state's moments on neptunium are the spins alone, without the orbital moments that spin–orbit coupling brings. The real moments on neptunium, and their order, may be quite different, and in many such metals they vanish.", "DFT can miss strong correlation in the 5f bands of neptunium, so the real states at the Fermi level may be quite different.", "r²SCAN can give a metal moments that are too large, or that the real one lacks, and can choose the wrong order."], "values": {"sites": {"Np": {"isomer_shift_mm_per_s": -15, "quadrupole_coupling_mm_per_s": null}}}, "structure": {"cell": {"a": 7.557, "c": 3.391}, "sites": [["Np", "4g", 0.1678, 0.6678, 0], ["Co", "4h", 0.3694, 0.8694, 0.5], ["In", "2b", 0, 0, 0.5]], "relaxed_in": "r²SCAN", "starting_structure": "a calculated one from the Open Quantum Materials Database"}, "ground_state": {"method": "r²SCAN", "program": "dft", "energy_above_hull_meV_per_atom": 50, "magnetic_order": "ferrimagnetic"}, "notes_on_the_results": {"notes": ["At Np the calculation gives a quadrupole coupling eQVzz of +34.63 mm/s, from Vzz = +17.7 along c and η = 0.27, with Vzz in 10²¹ V/m².", "No quadrupole coupling is given as a value, since the f shell may be partly filled, and this calculation can't be relied on for which of its orbitals are filled.", "No hyperfine field is given, since at Np it usually comes mostly from the 5f electrons' orbital moment, which needs spin–orbit coupling."]}, "run_times": {"this_property": ["r²SCAN single point with electric field gradients, 2 runs (10 atoms, spin-polarised, 800 eV cutoff): 3.7 min (980 k-points) and 6.3 min (2,106 k-points) on 16 vCPUs (AMD EPYC)."]}}